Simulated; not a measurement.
{"formula": "YMgPtCu", "space_group": "F-43m", "property": "plasma frequency and Fermi velocity", "method": {"name": "r²SCAN", "program": "The DFT code and BoltzTraP2 26.3.1", "known_error": "In our tests on 28 metals, its plasma frequencies missed the measured ones by 13% in the median and were mostly too high, most of all in the magnets Fe and FeSn, at 1.7 and 2.6 times the measured."}, "notes": ["BoltzTraP2 interpolated the bands from 256 irreducible k-points. The sums over the Fermi surface are at 300 K, without spin–orbit coupling. The plasma frequency is Drude's, unscreened. All electrons are taken to have one mean free path λ, which isn't calculated. Correlations that make electrons heavier are left out."], "structure": {"cell": {"a": 6.658}, "sites": [["Y", "4a", 0, 0, 0], ["Mg", "4b", 0.5, 0.5, 0.5], ["Pt", "4c", 0.25, 0.25, 0.25], ["Cu", "4d", 0.75, 0.75, 0.75]], "relaxed_in": "r²SCAN", "starting_structure": "a calculated one from the Alexandria database"}, "values": {"plasma_frequency_eV": 6.26, "rms_fermi_velocity_1e5_m_per_s": 6.94, "resistivity_times_mean_free_path_1e-16_ohm_m2": 9.17}, "ground_state": {"method": "r²SCAN", "program": "dft", "energy_above_hull_meV_per_atom": 116, "magnetic_order": "none"}, "notes_on_the_results": {"notes": ["On their own k-mesh, these sums have 0.57 states per eV and atom at the Fermi level."]}, "run_times": {"this_property": ["r²SCAN single point with band energies, 5 runs (4 atoms, 9×9×9 k-mesh): from 8 s (bands at 45 k-points) to 25 s (bands at 320 k-points) on 4 vCPUs, summing to 79 s.", "BoltzTraP2, band interpolation and Boltzmann transport, 3 runs (4 atoms, 4 bands): from 9 s (45 irreducible k-points) to 10 s (104 irreducible k-points) on 4 vCPUs (AMD EPYC), summing to 28 s.", "Together these used 7.1 vCPU-minutes."]}}